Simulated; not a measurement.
{"formula": "Mg2Si", "space_group": "Fm-3m", "property": "point defect", "of": {"defect": "B on Si's site"}, "method": {"name": "r²SCAN supercell at one k-point, searched from several starting structures in PBEsol, corrected for its size, and set against HSE06's band edges, with the energies of the states that are stable or nearly so from a larger supercell of 108 atoms", "program": "VASP 6.6.1, with our DFT code for the band edges and the permittivity, and pydefect 0.10.1 for the correction", "known_error": "Twenty-four acceptors' levels were 0.26 eV from measured ones on average, and mostly too deep; formation energies were 0.5 eV off for Schottky and Frenkel pairs, nearly all in halides, and a like calculation of neutral oxygen vacancies was 0.8 eV off; those tests had no larger supercell, with which 21 acceptors' error fell from 0.22 to 0.16 eV."}, "notes": ["Charges from +1 to −1 were calculated, in a supercell of 48 atoms whose images lie 11.0 Å apart. There, at one mean-value k-point, away from Γ, VASP relaxed six defect structures with PBEsol, and then, with r²SCAN, the best at each charge that the defect held. A relaxation stops, often at its first step in the second functional, once it is predicted to gain under 4 meV more in the first or 8 meV in the second, and that gain is counted. One that runs out of steps may have up to 50 meV left. The size correction (after Kumagai and Oba) uses a static permittivity of 19.7.", "Aligned by the mean electrostatic potential, HSE06's valence-band top lies 0.18 eV below r²SCAN's, and its conduction-band bottom 0.06 eV below r²SCAN's, whose gap is 0.45 eV with the supercell's settings. Unless it is said below, a deep level stays put while those edges move, so its depth changes by that edge's shift.", "Only the nearest neighbours are listed, so longer bonds may be left out."], "caution": "Some of these results are doubtful; see the notes after them.", "structure": {"cell": {"a": 6.338}, "sites": [["Mg", "8c", 0.25, 0.25, 0.25], ["Si", "4a", 0, 0, 0]], "relaxed_in": "r²SCAN", "starting_structure": "a measured one from the Crystallography Open Database"}, "values": {"host_band_gap_eV": 0.56, "stable_charges": null, "transition_levels": [{"charges": "0/-1", "above_valence_band_eV": null, "below_conduction_band_eV": null}], "formation_energy_with_fermi_level_at_valence_band_top_eV": {"0": null, "-1": 1.69}, "formation_energy_with_fermi_level_in_mid_gap_eV": null, "growth_for_these_energies": {"favours_the_defect": "most", "chemical_potentials_from_elements_at_0_K_eV": {"B": -0.27, "Si": -0.61}, "in_equilibrium_with": ["elemental Mg", "solid MgB₂ from the Materials Project"]}}, "ground_state": {"method": "r²SCAN", "program": "our DFT code", "energy_above_hull_meV_per_atom": 0, "magnetic_order": "none"}, "notes_on_the_results": {"notes": ["With r²SCAN, VASP also relaxed the states that are stable or nearly so in a larger supercell, of 108 atoms whose images lie 14.2 Å apart, and corrected them likewise. That changed their energies by −0.03 eV at −1. The results include those changes, while the structures and the energy of any state that wasn't run there are the first cell's. Counting from the valence-band top, the first cell alone gave (0/−1) shallow, about 0.025 eV from the valence-band top by a hydrogen-like model. Not all of that is settled.", "Not every state passed its checks in the larger supercell: at a charge of 0, a carrier spread further into the band's own states there. So that cell gives no settled energy at a charge of 0. Any figure for that charge is only rough, and takes its change from the nearest states that passed, as −0.03 eV at 0. That leaves the list of stable charges, the formation energy in mid-gap and the level (0/−1) unsettled.", "The level (0/−1) isn't settled, and came out shallow: a hydrogen-like model with a calculated band mass of 0.71 free-electron masses binds it by roughly 0.025 eV.", "At a charge of −1, it has 8 Mg at 2.57 Å, where Si had 8 Mg at 2.74 Å.", "These numbers aren't settled, and are only for information. The charges that came out stable are 0 and −1. With the Fermi level at the valence-band top, the formation energy came out at 1.67 eV at a charge of 0. Counted from the valence-band top, the runs put the level (0/−1) at 0.03 eV. In mid-gap the formation energy came out at 1.41 eV.", "The remaining notes are on the crystal's structure and ground state.", "In r²SCAN, a gap as narrow as this crystal's is often half the real one, or less."]}, "run_times": {"this_property": ["Our DFT code, r²SCAN single point (3 atoms, 5×5×5 k-mesh): 4 s on 4 vCPUs (AMD EPYC).", "Our DFT code, HSE06 single point with band energies (3 atoms, 6×6×6 k-mesh, bands at 1 k-point): 7 s on 16 vCPUs (AMD EPYC).", "Our DFT code, r²SCAN single point with band energies (3 atoms, 7×7×7 k-mesh, bands at 4 k-points): 4 s on 4 vCPUs (AMD EPYC).", "Our DFT code, r²SCAN DFPT Γ-point phonons, permittivity and Born charges with their ground state (3 atoms, 6×6×6 k-mesh, 9×9×9 k-mesh for the density and further k-points of its own for the field's response): 16 s on 4 vCPUs (AMD EPYC).", "pydefect, finite-size charge corrections, 6 runs: 2 to 3 s each on 4 vCPUs (AMD EPYC), summing to 17 s.", "Its runs, timed or not, include those on the perfect crystal, and any on an element, but not those behind its hull of competing phases."]}}